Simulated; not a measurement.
{"property": "capture of carriers at a defect's level", "host": "anatase TiO₂", "formula": "TiO2", "space_group": "I4_1/amd", "defect": "Zn on a site of Ti", "symbol": "Zn_Ti", "level": "(+2/+1)", "series": ["Capture at the levels of Zn_Ti in anatase TiO₂", "Capture at the (+2/+1) level of Zn_Ti in anatase TiO₂, alone and with a neighbouring defect", "Capture at the (+2/+1) level of defects on a site of Ti in anatase TiO₂", "Capture at the (+2/+1) level of Zn on a cation's site, in several hosts"], "method": "Every value is calculated by DFT, and not measured, in our plane-wave PAW DFT code. Each is under its method's name: the screened hybrid HSE06; DD-r²SCAN, which is r²SCAN with a share of 1/ε∞ = 0.166 of unscreened exact exchange; the middle-range hybrid HISS; or plain r²SCAN, whose gap is too narrow. The cell has 162 sites, on r²SCAN's lattice, with one mean-value k-point and smooth cutoffs centred on 510 eV (HSE06 and HISS) and 540 eV (DD-r²SCAN and r²SCAN). Each charge's start came from a search of many sites, shapes and spins in r²SCAN and HSE06. HSE06 relaxed those starts. To find two states that a downhill path joins, one charge's structure is then given the other charge and relaxed. Each method relaxed both states at those spins, and followed each along the line through the minima, with closed shells kept unpolarised. Lower electronic states were searched for at both minima's structures, and not at the other points. The points take a looser SCF tolerance than the default, which moved a test's energy by under 0.2 meV. Where the carrier leaves its orbital on the defect, the difference of the two curves is extended as a straight line. Levels have Kumagai and Oba's correction (Phys. Rev. B 89, 195205), and count from that method's own band edges. The ions beyond the cell are added, as a second vibration that a point charge displaces, to the relaxation energies, Huang–Rhys factors, light, barriers and cross-sections. Cross-sections follow Alkauskas, Yan and Van de Walle (Phys. Rev. B 90, 075202), on each method's anharmonic curves. All take HSE06's electron–phonon coupling with the bands within 26 meV of the edge, uncorrected for the cell's charge, and a point charge's Sommerfeld factor at HSE06's harmonic mean mass. That analysis is by our own code. There is no spin–orbit coupling, dispersion term, vibrational entropy or narrowing of the gap by vibrations.", "lab_check": {"result": "This kind missed most of the marks that were set before it was compared with measurements. Only its levels passed. The figures are HSE06's, mostly for Si, Ge and GaN, and no gate oxide or silicon nitride was checked.", "levels": "Passed in HSE06 and DD-r²SCAN, and missed in the other two. 55 of 57 were found, and missed by 0.13 eV on average (10% of the gap), and by up to 0.67. DD-r²SCAN's missed by 0.13, HISS's by 0.18 and r²SCAN's by 0.28. Differences within a host missed by 0.14 eV, which is 90% of their mean size, though those over 0.2 eV had the right sign in 93% of pairs. The only three in oxides (Ga₂O₃ and ZnO) were all about 0.4 eV too shallow (34 to 71% of their depth). HSE06's gaps of GaN and AlN are 8% too narrow, and the other hybrids' 5 to 16% too wide. Oxides' gaps may be further off.", "relaxation_energies": "Missed. 20 were too large by 0.17 eV on average (53% of the measured mean), as an offset and not a factor, and the other hybrids' were larger still. In GaN about 0.07 eV of that comes from how the measured ones are defined. Changes within a host were good to 28%, and those over 0.1 eV had the right sign in 96% of pairs. Ten phonon energies were 37% too low, largely as they leave out the ions beyond the cell.", "light": "Missed. All 16 energies were too low, by 0.45 eV on average (17%; DD-r²SCAN's missed by 12% and HISS's by 11%) and by up to 1.3 in ZnO, though changes over 0.2 eV within a host all had the right sign. Ten widths in GaN were within 11% on average, but their order was unreliable.", "cross_sections": "Missed badly. 30 of 44 got a value. The 16 that release under three times their relaxation energy were off by a median factor of 10, and by up to 10⁵. The other 14 were off by a median factor of about 6,000, and by up to 10¹⁰ or more, nearly all too low, as were all 7 at attractive centres.", "barriers": "Missed. The cross-sections' own had a value for only 11, which missed by 0.02 eV on average, or as much as their size. Of the 16 classical barriers on the curves, 8 were under 0.1 eV, and the rest were 0.12 to 2.3 eV. So a high barrier or a small cross-section here doesn't show that the real capture is slow."}, "known_error": "A random sample, of 69 levels of 25 defects, was repeated in HSE06 in a cell about twice as large, at one k-point. In gaps over 2 eV the levels moved by 0.3% of the gap on average, the relaxation energies by 1.5% of their mean and the barriers by 5% of theirs. In narrower gaps those were 1.3%, 7% and 27%, the last mostly in a few cases. Cross-sections typically moved under twofold, but at worst by over 10⁵ (in Ge). By the later, fuller set of those repeats, about one in nine distances between the minima, and one in seven Huang–Rhys factors, moved by 10% or more. Searching 26 crossings in all coordinates changed their barriers by about 20% of their mean, and lowered 5 by over 0.1 eV. In a small cell, VASP's HSE06 repeated 172 sums of the two relaxation energies to 0.3% of their mean in the wider gaps, and to 0.5% in the narrower. In one more it ended in another electronic state, and was 55% higher. A barrier that rests on an extended curve is rough. Searching 47 defects again, with three times the random moves, found a state that was over 0.1 eV lower at 5 of their 154 stable charges (3%), all in oxides.", "definitions": "Q is the mass-weighted distance along the straight line from the higher charge's minimum (x = 0) to the lower's (x = 1). A charge's relaxation energy is its energy at the other's structure above its own minimum. Its phonon energy is from the cell's curvature along Q about that minimum, and its Huang–Rhys factor counts the phonons in its relaxation. A barrier on the curves is the least classical energy at which the two states meet, with the carrier at its band's edge. Tunnelling or a crossing off the line can make a real activation energy far lower, and a repulsive centre's field adds to it. Marcus's is (released − λ)²/4λ, for the mean relaxation energy λ, where the two are within twofold. A capture is inverted if it releases more than the final charge's relaxation energy. Light's energies are vertical ones, between the level and that band's edge. They're given where they lie in the gap and both charges keep the carrier on the defect, and don't show that it glows. A width is at half height, for a Gaussian. It takes one vibration along the line for all those in the cell, and so is narrower than they would give wherever soft and stiff ones both take part. A cross-section is for direct capture by many phonons alone, into one final structure, and is the coefficient over √(3kT/m), with the density-of-states mass. It leaves out capture through excited or hydrogen-like states, other vibrations, Auger capture and light, so a real one can be far larger. The carrier is taken to be in its band, though many oxides trap holes by themselves. A host's atom between the sites, with an empty site beside it, has sometimes just swung aside by about 1 Å, with its bonds whole. A small v is a vacancy.", "notes_with_values_in_HSE06_unless_they_name_another_method": ["In this host HSE06 traps a hole with no defect, about 0.51 eV from its band's edge. So a defect binds one only by as much as its level is deeper than that.", "Some of these results are doubtful; see the notes after them."], "band_gap_eV": {"HSE06": 3.68, "DD-r²SCAN": 3.97, "HISS": 4.47, "r²SCAN": 2.52}, "level_above_valence_band_eV": {"HSE06": 0.6, "DD-r²SCAN": 0.79, "HISS": 1.13, "r²SCAN": -0.03}, "distance_between_the_minima_u½Å": {"HSE06": 2.28, "DD-r²SCAN": 2.3, "HISS": 2.42, "r²SCAN": 1.88}, "longest_move_of_an_atom_Å": {"HSE06": 0.16, "DD-r²SCAN": 0.17, "HISS": 0.18, "r²SCAN": 0.13}, "part_of_each_relaxation_energy_from_ions_beyond_the_cell_eV": 0.24, "states": [{"charge": 2, "net_spin_μB": 2, "structure_in_HSE06": "One Zn lies on a 6-fold site of Ti, with 5 O at 1.94 to 2.32 Å. Of the host's other atoms, these have drawn together: O–O from 2.46 to 1.47 Å. Of the host's other atoms, these have drawn apart: O–Ti from 1.93 to 2.60 Å.", "relaxation_is_a_rough_one_from_an_extended_curve_in": "DD-r²SCAN, HISS and r²SCAN", "relaxation_energy_eV": {"HSE06": 0.8, "DD-r²SCAN": 1.24, "HISS": 1.49, "r²SCAN": 0.48}, "phonon_energy_meV": {"HSE06": 40, "DD-r²SCAN": 40, "HISS": 43, "r²SCAN": 30}, "Huang_Rhys_factor": {"HSE06": 17.0, "DD-r²SCAN": 27.0, "HISS": 32.0, "r²SCAN": 10.0}}, {"charge": 1, "net_spin_μB": 1, "structure_in_HSE06": "One Zn lies on a 6-fold site of Ti, with 5 O at 1.94 to 2.20 Å. Of the host's other atoms, these have drawn together: O–O from 2.46 to 1.47 Å. Of the host's other atoms, these have drawn apart: O–Ti from 1.93 to 2.60 Å.", "relaxation_energy_eV": {"HSE06": 1.44, "DD-r²SCAN": 1.46, "HISS": 1.65, "r²SCAN": 1.0}, "phonon_energy_meV": {"HSE06": 47, "DD-r²SCAN": 47, "HISS": 48, "r²SCAN": 44}, "Huang_Rhys_factor": {"HSE06": 28.0, "DD-r²SCAN": 29.0, "HISS": 32.0, "r²SCAN": 20.0}}], "electron_capture": {"reaction": "Zn_Ti(+2) + e⁻ → Zn_Ti(+1)", "centre": "attractive", "energy_released_eV": {"HSE06": 3.08, "DD-r²SCAN": 3.18, "HISS": 3.33, "r²SCAN": 2.56}, "barrier_rests_on_an_extended_curve_in": "HSE06, DD-r²SCAN and r²SCAN", "Marcus's_barrier_eV": {"HSE06": 0.86, "DD-r²SCAN": 0.61, "HISS": 0.49}, "emitted_light_eV": {"HSE06": 1.64, "DD-r²SCAN": 1.72, "HISS": 1.68, "r²SCAN": 1.55}, "its_width_at_0_K_eV": {"HSE06": 0.65, "DD-r²SCAN": 0.65, "HISS": 0.68, "r²SCAN": 0.61}, "doubts_on_the_cross_section": "The coupling along the line is very weak, as it is where symmetry forbids it, so other vibrations, or a band just past the edge, may carry the capture. An attractive centre often captures much faster through its hydrogen-like states.", "direct_multiphonon_cross_section_at_300_K_cm²": {"HSE06": 1.2e-21, "DD-r²SCAN": 4.2e-22, "HISS": 1.1e-21, "r²SCAN": 8.2e-22}, "its_range_among_the_hybrids_in_decades": 0.5, "in_HSE06": {"coupling_eV_per_u½Å": 0.0024, "coupling_taken_at": "Zn_Ti(+2)", "Sommerfeld_factor_at_300_K": 5.4, "coefficient_at_300_K_cm³_per_s": 1.5e-14, "cross_section_cm²": {"150 K": 3e-22, "450 K": 5.8e-21}, "its_activation_energy_near_300_K_eV": 0.09}}, "hole_capture": {"reaction": "Zn_Ti(+1) + h⁺ → Zn_Ti(+2)", "centre": "repulsive", "energy_released_eV": {"HSE06": 0.6, "DD-r²SCAN": 0.79, "HISS": 1.13, "r²SCAN": -0.03}, "barrier_rests_on_an_extended_curve_in": "HSE06, DD-r²SCAN, HISS and r²SCAN", "barrier_on_the_curves_eV": {"HSE06": 0.08, "DD-r²SCAN": 0.05, "HISS": 0.03}, "Marcus's_barrier_eV": {"HSE06": 0.06, "DD-r²SCAN": 0.06, "HISS": 0.03}, "absorbed_light_that_frees_the_carrier_eV": {"HSE06": 2.03, "DD-r²SCAN": 2.25, "HISS": 2.79, "r²SCAN": 0.97}, "direct_multiphonon_cross_section_at_300_K_cm²": {"HSE06": 1.7e-16, "DD-r²SCAN": 6.6e-16, "HISS": 1.3e-15, "r²SCAN": 1.1e-17}, "its_range_among_the_hybrids_in_decades": 0.9, "in_HSE06": {"coupling_eV_per_u½Å": 0.039, "coupling_taken_at": "Zn_Ti(+2)", "Sommerfeld_factor_at_300_K": 0.14, "coefficient_at_300_K_cm³_per_s": 1.6e-09, "cross_section_cm²": {"150 K": 6.1e-17, "450 K": 3.1e-16}, "its_activation_energy_near_300_K_eV": 0.04}}, "agreement_between_methods": {"the_level_lies": {"in the gap's lower half": "HSE06, DD-r²SCAN and HISS", "outside the gap": "r²SCAN"}, "the_lower_barrier_on_the_curves_is": {"the hole's": "HSE06, DD-r²SCAN, HISS and r²SCAN"}, "the_electron's_capture_is": {"inverted": "HSE06, DD-r²SCAN, HISS and r²SCAN"}, "the_hole's_capture_is": {"not inverted": "HSE06, DD-r²SCAN, HISS and r²SCAN"}, "range_of_λ_among_the_hybrids_as_percent_of_its_mean": 34}, "atoms_in_HSE06": {"orbital_that_takes_the_carrier": "By Löwdin's projections at x = 0.5 and one k-point, which can make like atoms differ, it has 61% on O8 (mostly p), 6% on O12 (mostly p) and 6% on O10 (mostly p), and 17% on the half of the atoms that is furthest from the defect.", "bonds_and_near_distances_that_change_most_Å_from_+2_to_+1": ["Ti1–O8 2.222 → 1.996", "O8–Ti2 2.054 → 1.917", "Ti3–O8 2.054 → 1.919", "O5–Zn1 2.321 → 2.196", "Ti3–O11 1.834 → 1.946", "Ti2–O9 1.827 → 1.937"], "columns": "atom | place at x = 0, in Å from the defect's middle | move to x = 1, in Å | moments at x = 0 and 1, in μB | Bader charges likewise", "nearest_atoms": ["Zn1 | 0.00 0.00 0.00 | -0.01 -0.01 -0.02 | 0.01 0.01 | 1.44 1.44", "O1 | -1.87 -0.03 0.51 | 0.00 0.01 -0.01 | 0.00 0.00 | -1.19 -1.19", "O2 | 0.25 1.90 -0.50 | 0.00 0.02 0.02 | 0.00 0.00 | -1.20 -1.20", "O3 | 0.25 -1.93 -0.49 | 0.00 -0.02 0.01 | 0.00 0.00 | -1.18 -1.20", "O4 | 0.12 -0.01 2.05 | 0.00 -0.01 -0.01 | 0.00 0.00 | -1.19 -1.19", "O5 | 0.17 -0.03 -2.31 | 0.00 0.01 0.10 | 0.85 0.84 | -0.76 -0.76", "O6 | 2.53 -0.01 0.78 | 0.00 -0.01 0.00 | 0.00 0.00 | -0.66 -0.66", "Ti1 | 0.20 -2.06 -2.32 | -0.01 0.00 -0.08 | 0.00 0.00 | 2.42 2.44", "O7 | 3.62 -0.04 1.77 | 0.00 0.03 0.00 | 0.00 0.00 | -0.69 -0.69", "O8 | 0.20 -1.96 -4.54 | 0.00 -0.02 0.14 | 0.80 0.00 | -0.78 -1.22", "Ti2 | -1.84 -1.90 -4.80 | 0.15 -0.01 0.03 | -0.01 0.00 | 2.44 2.46", "Ti3 | 2.23 -1.92 -4.82 | -0.16 0.01 0.04 | -0.01 0.00 | 2.44 2.45", "O9 | -3.61 -1.91 -4.35 | 0.04 0.00 0.01 | 0.00 0.00 | -1.21 -1.22", "O10 | 2.03 -3.78 -5.17 | 0.07 -0.02 -0.02 | 0.05 0.00 | -1.21 -1.22", "O11 | 4.01 -1.92 -4.37 | -0.04 0.00 0.01 | 0.00 0.00 | -1.21 -1.22", "O12 | -1.63 -3.76 -5.16 | -0.08 -0.03 -0.02 | 0.05 0.00 | -1.21 -1.22"]}, "curves_in_HSE06": {"columns": "x | Q in u½Å | the cell's energy in eV above its own minimum, of Zn_Ti(+2) | of Zn_Ti(+1). Brackets mark a point that the curve leaves out, as one charge's electrons are changing their state there or before it, and a dash one that wasn't obtained.", "points": ["-1.57 | -3.58 | 2.609 | –", "-1.16 | -2.65 | 1.406 | –", "-0.77 | -1.75 | 0.606 | –", "-0.39 | -0.88 | 0.150 | (1.855)", "0.00 | 0.00 | 0.000 | 1.192", "0.25 | 0.57 | 0.060 | 0.689", "0.50 | 1.14 | 0.228 | 0.316", "0.75 | 1.71 | (0.471) | 0.081", "1.00 | 2.28 | (0.557) | 0.000", "1.33 | 3.04 | (0.687) | 0.154", "1.65 | 3.76 | (1.126) | 0.618", "1.95 | 4.46 | (1.904) | 1.421", "2.26 | 5.16 | (3.083) | 2.625"]}, "host_crystal": {"primitive_cell_Å": ["-3.7775 0.0000 0.0000", "0.0000 -3.7775 0.0000", "1.8888 1.8888 4.7904"], "supercell_matrix": [[2, -1, 2], [1, -2, -2], [4, 1, 1]], "nearest_image_Å": 12.8, "means_over_directions_in_r²SCAN": {"optical_permittivity": 6.02, "static_permittivity": 47.8, "mean_longitudinal_optical_phonon_meV": 100}, "masses_of_one_band_and_valley_in_HSE06": {"electron": {"density_of_states": 0.86, "harmonic_mean": 0.61}, "hole": {"density_of_states": 1.5, "harmonic_mean": 1.4}}}, "notes_on_the_results": {"notes_with_values_in_HSE06_unless_they_name_another_method": ["The search for starts, in HSE06 or r²SCAN, met a state well under its own lowest Zn_Ti(+2), at this charge or another, in which the host had rearranged further or another defect had formed. That state wasn't taken as a start.", "The search for starts, in HSE06 or r²SCAN, met a state well under its own lowest Zn_Ti(+1), at this charge or another, in which the host had rearranged further or another defect had formed. That state wasn't taken as a start.", "In HSE06 the carrier changes its orbital on the defect between the minima. The curves keep to one orbital, so barriers beyond that change are less sure.", "In r²SCAN the level lies outside the gap, so one of the two charges would give up its carrier to a band.", "With no defect, this host traps two holes in HSE06 as an O–O bond, and this level is little deeper than that, if at all. "]}, "run_times": ["HSE06 relaxation and search for lower electronic states in our DFT code, 3 runs (162 atoms): 32 to 52 s each on one H100.", "HSE06 in our DFT code: both charges' relaxations, the points of both curves, and the searches for lower electronic states (162 atoms): 286 s on one H100.", "HSE06 relaxation of the perfect supercell, and band edges in the primitive cell, in our DFT code (162 atoms): 15 s on one H100.", "HSE06 electron–phonon couplings with the band edges in our DFT code (162 atoms): 140 s on one H100.", "DD-r²SCAN in our DFT code: both charges' relaxations, the points of both curves, and the searches for lower electronic states (162 atoms): 362 s on one H100.", "DD-r²SCAN relaxation of the perfect supercell, and band edges in the primitive cell, in our DFT code (162 atoms): 18 s on one H100.", "HISS in our DFT code: both charges' relaxations, the points of both curves, and the searches for lower electronic states (162 atoms): 416 s on one H100.", "HISS relaxation of the perfect supercell, and band edges in the primitive cell, in our DFT code (162 atoms): 43 s on one H100.", "r²SCAN in our DFT code: both charges' relaxations, the points of both curves, and the searches for lower electronic states (162 atoms): 1,337 s on 32 vCPUs (Intel Xeon 6975P-C).", "r²SCAN relaxation of the perfect supercell, and band edges in the primitive cell, in our DFT code (162 atoms): 27 s on 32 vCPUs (AMD EPYC 9755)."]}